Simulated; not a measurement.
{"formula": "CaLaZn3", "space_group": "Cmcm", "property": "orbital make-up of the electronic states", "method": {"name": "r²SCAN, with Löwdin's projections of the states", "program": "our DFT code", "known_error": "In our tests on 61 crystals, our DFT code and VASP agreed within 0.05 eV on a centre and 1 point on a share nine times in ten, but another choice of orbitals often changes a share by 10 to 60% of itself, and typically moves a centre by 0.1 eV, or by 0.3 for an early metal's d and 0.7 for a metal's p."}, "notes": ["Our DFT code projects the states on free atoms' orbitals, made orthogonal by Löwdin's method, and our own script averages over energy, so counts and shares are approximate.", "A shell's centre is the mean energy of the middle 80% of its filled states, over all its element's atoms, and its marks are the means around their 10% and 90% points. Its count includes its share of the bonds, so a formally empty shell has one too.", "In our tests against measurement (in arXiv:1505.05245 and arXiv:2007.11150), r²SCAN put the d states of Zn and Cd 1.6 to 3.2 eV too high.", "Energies are from the Fermi level, and states are counted down to −12 eV, or −17 for La 5d and Zn 3d. A shell may have gaps between its marks, so its centre is a mean and needn't be a level. Weight in a distant band can pull a mark far out, and the centre too.", "Densities of states are of both spins, and are converged to about 5%, except beside narrow peaks and in dips. Those at the Fermi level are averaged over about 0.1 eV, so beside a steep edge they take in its tail.", "The empty d shell of Ca is projected on for the shares, and not for the counts.", "The d shells of Ca and La are wide enough to take in part of the neighbours' states, so their weight in the filled states and at the Fermi level can be too high.", "The f shell of La is empty in the free atom, so its count is mixed in from other states, and its weight in the filled states and at the Fermi level depends much on the projection."], "caution": "Some of these results are doubtful; see the notes after them.", "structure": {"cell": {"a": 3.879, "b": 27.327, "c": 4.562}, "sites": [["Ca", "4c", 0, 0.2062, 0.25], ["La", "4c", 0, 0.9275, 0.25], ["Zn", "4c", 0, 0.3317, 0.25], ["Zn", "4c", 0, 0.5236, 0.25], ["Zn", "4c", 0, 0.6188, 0.25]], "relaxed_in": "r²SCAN", "starting_structure": "a calculated one from the Alexandria database"}, "values": {"filled_shells": {"La 5d": {"electrons_per_atom": 2.8, "centre_eV": -1.76, "lower_mark_eV": -5.3, "upper_mark_eV": -0.2}, "La 4f": {"electrons_per_atom": 0.2, "centre_eV": -1.1, "lower_mark_eV": -4.5, "upper_mark_eV": -0.1}, "Zn 3d": {"electrons_per_atom": 10.0, "centre_eV": -7.24, "lower_mark_eV": -7.6, "upper_mark_eV": -6.9}}, "states_at_the_fermi_level_per_eV_per_atom": 0.86, "mean_states_per_eV_per_atom_in_ranges_from_the_fermi_level": {"−1.5 to 0 eV": 0.61, "−0.3 to 0 eV": 0.89, "0 to 0.3 eV": 0.86, "0 to 1.5 eV": 0.69}, "shares_at_the_fermi_level_percent": {"La 5d": 38, "Ca 3d": 17, "La 4f": 3, "Zn 3d": 1, "the rest": 41}, "states_at_the_fermi_level_per_eV_per_atom_of_its_element": {"Ca 3d": 0.73, "La 5d": 1.63, "La 4f": 0.14, "Zn 3d": 0.009}}, "ground_state": {"method": "r²SCAN", "program": "our DFT code", "energy_above_hull_meV_per_atom": 26, "magnetic_order": "none"}, "notes_on_the_results": {"notes": ["Within 1.5 eV of the Fermi level the density of states, per eV and atom and averaged over about 0.1 eV, is highest (0.93) at −0.10 eV. It stays above half of that from −1.23 to +0.83 eV. Within 1.5 eV of the Fermi level it is lowest (0.34) at the lower end of that range.", "The rest of the states lies in shells that aren't named, such as most elements' outer s, or in no orbital, as between the atoms. At the Fermi level it is so large that the named shells are a poor description. Most metals' empty p shells aren't projected on, so their neighbours' counts and shares take in part of that weight."]}, "run_times": {"this_property": ["Our DFT code, r²SCAN single point with density of states, 2 runs (10 atoms, 648 k-points, 4,335-point k-mesh for the density of states): 70 to 79 s each on 16 vCPUs (AMD EPYC).", "Of these, the runs added for the analysis of the shells (methods run: r²SCAN) used 19 vCPU-minutes.", "Of these, the runs added for the analysis of the Fermi level (methods run: r²SCAN) used 21 vCPU-minutes.", "A calculation may also rest on runs that weren't added for it."]}}